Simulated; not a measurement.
{"formula": "CaAl9ZrO15(BO3)", "space_group": "P6_3/m", "property": "surface energy and band edges", "of": {"face": "(1 1 -2 1)", "terminations": ["CaO (out of CaO2), with O at 0.28 Å, Al at 0.36 Å, Al (out of AlO) at 0.48 Å and AlO6 at 0.72 Å beneath it as cut", "O (out of AlO), with AlO at 0.37 Å, O (out of CaO2) at 0.57 Å and AlO at 0.72 Å beneath it as cut"]}, "method": {"name": "r²SCAN on a slab", "program": "dft"}, "notes": ["The cut isn't flat, but goes round some atoms.", "The cut breaks 16.7 Al–O (1.85 to 2.08 Å), 4.2 Zr–O (2.13 to 2.60 Å) and 3.5 Ca–O (2.40 Å) bonds per nm², for the two new faces together.", "The slab's two sides differ, so its energy and stress are their means, and any pair of numbers is in the order of the terminations.", "The slab is bare and stoichiometric. A learned potential (PET-OMat) chose its cut.", "The remaining notes are on the crystal's structure and ground state.", "The gap in r²SCAN is typically 20 to 30% too narrow, by our tests."], "caution": "Some of these results are doubtful; see the notes after them.", "structure": {"cell": {"a": 8.723, "c": 8.463}, "sites": [["Ca", "2b", 0, 0, 0], ["Al", "6h", 0.005, 0.3371, 0.25], ["Al", "12i", 0.0182, 0.3614, 0.5782], ["Zr", "2c", "1/3", "2/3", 0.25], ["B", "2d", "2/3", "1/3", 0.25], ["O", "6h", 0.1098, 0.781, 0.25], ["O", "6h", 0.5525, 0.3987, 0.25], ["O", "12i", 0.1071, 0.8071, 0.5821], ["O", "12i", 0.118, 0.5229, 0.0927]], "relaxed_in": "r²SCAN", "starting_structure": "a calculated one from the Materials Project", "slab": {"atoms": 300, "thickness_A": 19.4, "surface_cell": {"a": 12.15, "b": 12.15, "gamma": 76.9}}}, "values": {"mean_surface_energy_J_per_m2": null, "ionisation_energy_eV": null, "electron_affinity_eV": null}, "ground_state": {"method": "r²SCAN", "program": "dft", "energy_above_hull_meV_per_atom": 0, "magnetic_order": "none"}, "notes_on_the_results": {"notes": ["As cut, the slab has an electric field inside, from a polar cut or from charge that passes between its sides, and it wasn't relaxed. Another termination of this face needn't have one. Such a field tilts a slab's levels, and makes its energy depend on its thickness. So its figures are unreliable, and none is given as a value.", "The remaining notes are on the crystal's structure and ground state.", "The crystal's relaxation began in space group P6_3 with 60 atoms in the primitive cell, and ended within 0.03 Å of the higher symmetry of space group P6_3/m."], "on_the_method": {"known_error": "None applies, since it gives no value."}}, "run_times": {"this_property": ["The learned potential PET-OMat, first guess at the structure, which DFT may not use (60 atoms): 16 s on 4 vCPUs (AMD EPYC).", "The learned potential PET-OMat, screening and relaxations of candidate slabs, 8 runs: from 12 s (at most 128 atoms) to 16 min (at most 200 atoms, 4 faces) on 16 vCPUs (AMD EPYC), summing to 50 min.", "r²SCAN relaxation in a fixed cell, 6 runs (4 k-points, cell with vacuum): from 33 s (120 atoms, 6 steps) to 5.9 min (300 atoms, 11 steps) on 16 vCPUs (AMD EPYC), summing to 17 min.", "r²SCAN single point, 20 runs: from 10 s (60 atoms, 36 k-points) to 8.9 min (180 atoms, 35 k-points, cell with vacuum) on 16 vCPUs (AMD EPYC), summing to 40 min.", "r²SCAN single point, 2 runs (60 atoms): 21 s (3×3×3 k-mesh) and 52 s (28 k-points) on 4 vCPUs (AMD EPYC).", "r²SCAN single point, 2 runs (300 atoms, 25 k-points, cell with vacuum): 11 to 12 min each on 32 vCPUs (AMD EPYC).", "r²SCAN single point with band energies, 4 runs: from 9 s (60 atoms, 3×3×3 k-mesh, bands at 1 k-point) to 11 min (300 atoms, 6 k-points, bands at 14 k-points, cell with vacuum) on 16 vCPUs (AMD EPYC), summing to 22 min.", "HSE06 single point with band energies (60 atoms, 3×3×3 k-mesh, bands at 1 k-point): 44 s on 32 vCPUs (AMD EPYC).", "HSE06 single point, 2 runs (cell with vacuum): 1.9 min (120 atoms, 4 k-points) and 2.8 min (180 atoms, 2 k-points) on 16 vCPUs (AMD EPYC).", "Together these used 48 vCPU-hours.", "These runs were for 7 cuts of its faces together."]}}